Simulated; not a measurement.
{"formula": "Mn(OH)Cl", "space_group": "Pnma", "property": "band gap", "method": {"name": "HSE06, without phonons or spin–orbit coupling", "program": "dft", "known_error": "We have no test on such salts of divalent manganese, and in our tests on ten ionic halides without moments, to which it gave 4 to 6 eV, HSE06 was 1.1 to 2.6 eV narrower than the measured band gap."}, "notes": ["Whether the gap is direct is judged in the zone of the magnetic cell, which is twice as large as the crystal's primitive cell and folds its bands.", "Excitations within a partly filled d shell can absorb light far below this gap.", "The remaining notes are on the crystal's structure and ground state.", "r²SCAN+U+rVV10 can choose the wrong magnetic order, or give one to a crystal that really has none."], "structure": {"cell": {"a": 6.005, "b": 3.514, "c": 10.655}, "sites": [["Mn", "4c", 0.2246, 0.25, 0.0139], ["O", "4c", 0.4173, 0.25, 0.5929], ["H", "4c", 0.4296, 0.25, 0.6834], ["Cl", "4c", 0.0863, 0.25, 0.3616]], "relaxed_in": "r²SCAN+U+rVV10 (U = 1.7 eV on Mn)", "starting_structure": "a calculated one from the Open Quantum Materials Database"}, "values": {"band_gap_eV": 4.72, "gap_type": "indirect, but nearly direct", "least_direct_gap_eV": 4.74, "sizes_of_the_largest_moments_within_atomic_spheres_μB": {"Mn": 4.21}}, "ground_state": {"method": "r²SCAN+U+rVV10", "program": "dft", "energy_above_hull_meV_per_atom": 0, "band_gap_eV": 3.8, "magnetic_order": "antiferromagnetic"}, "run_times": {"this_property": ["HSE06 single point with band energies (32 atoms, 12 k-points, bands at 8 k-points, spin-polarised): 69 s on 16 vCPUs (AMD EPYC)."]}}